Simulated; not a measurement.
{"formula": "Ca4BiSbS", "space_group": "Cmcm", "property": "electric field gradients and quadrupole couplings", "method": {"name": "r²SCAN+rVV10", "program": "dft", "known_error": "In our tests on 74 crystals, 83 quadrupole couplings of various elements lay typically 10% from the measured ones, and within 25% four times in five, though small ones can be far off."}, "notes": ["The gradients are for atoms at rest. Vzz is the tensor's principal value of largest size. A coupling is the size of eQVzz/h, for the isotope's tabulated quadrupole moment Q (Stone, IAEA, INDC(NDS)-0833, 2021, and for Bi arXiv:2503.19488). A site's number counts its element's sites in the structure's order. The gradients are calculated with harder PAW data than usual, which can change the gradients at elements other than Bi by about a tenth.", "Spin–orbit coupling is left out, which can move the gradients at and beside Bi and Sb. In our tests it moved some heavy elements' by next to nothing, and Bi's in Bi₂Se₃ by over half.", "The remaining notes are on the crystal's structure and ground state.", "Without spin–orbit coupling, the gap in r²SCAN+rVV10 of a compound of Pb, Bi or Po can be far wider than the real one, as it is in PbTe and Bi₂Te₃.", "With spin–orbit coupling a gap in r²SCAN+rVV10 is usually too narrow, so it needn't be nearer the real one than the gap without."], "structure": {"cell": {"a": 7.269, "b": 16.442, "c": 7.266}, "sites": [["Ca", "4c", 0, 0.0736, 0.25], ["Ca", "4c", 0, 0.4229, 0.25], ["Ca", "8d", 0.25, 0.25, 0], ["Bi", "4c", 0, 0.6135, 0.25], ["Sb", "4c", 0, 0.8842, 0.25], ["S", "4c", 0, 0.2486, 0.25]], "relaxed_in": "r²SCAN+rVV10", "starting_structure": "a calculated one from the Alexandria database"}, "values": {"sites": {"Ca1": {"Vzz_1e21_V_per_m2": -3.55, "asymmetry": 0.04, "isotope": "43Ca", "quadrupole_coupling_size_MHz": 3.5, "highest_NQR_line_MHz": 0.749}, "Ca2": {"Vzz_1e21_V_per_m2": -3.41, "asymmetry": 0.05, "isotope": "43Ca", "quadrupole_coupling_size_MHz": 3.36, "highest_NQR_line_MHz": 0.721}, "Ca3": {"Vzz_1e21_V_per_m2": -5.31, "asymmetry": 0.13, "isotope": "43Ca", "quadrupole_coupling_size_MHz": 5.24, "highest_NQR_line_MHz": 1.12}, "Bi": {"Vzz_1e21_V_per_m2": -26.5, "asymmetry": 0.03, "Vzz_axis": "along b (towards a neighbouring Ca)", "isotope": "209Bi", "quadrupole_coupling_size_MHz": 271, "highest_NQR_line_MHz": 45.1}, "Sb": {"Vzz_1e21_V_per_m2": -11.8, "asymmetry": 0.04, "isotope": "121Sb", "quadrupole_coupling_size_MHz": 155, "highest_NQR_line_MHz": 46.4}, "S": {"Vzz_1e21_V_per_m2": 4.28, "asymmetry": 0.0, "isotope": "33S", "quadrupole_coupling_size_MHz": 7.19, "highest_NQR_line_MHz": 3.59}}}, "ground_state": {"method": "r²SCAN+rVV10", "program": "dft", "energy_above_hull_meV_per_atom": 81, "magnetic_order": "none"}, "notes_on_the_results": {"notes": ["By Löwdin's projections, Bi's p orbital along the axis of Vzz holds 1.46 electrons, and the two across it 1.41 each on average. These counts move charge from anions to cations, so they compare only between sites with like neighbours, and to about 0.03 electron. In our tests an imbalance of under 0.2 electron followed the gradient poorly."]}, "run_times": {"this_property": ["r²SCAN+rVV10 single point with electric field gradients (14 atoms, 90 k-points, 800 eV cutoff): 88 s on 4 vCPUs (AMD EPYC).", "r²SCAN+rVV10 single point (14 atoms, 90 k-points): 52 s on 4 vCPUs (AMD EPYC).", "Together these used 9.3 vCPU-minutes."]}}